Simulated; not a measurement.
{"formula": "NaLi3Ge2", "space_group": "Pnma", "property": "electric field gradients and quadrupole couplings", "method": {"name": "r²SCAN", "program": "dft", "known_error": "In our tests on 74 crystals, 83 quadrupole couplings of various elements lay typically 10% from the measured ones, and within 25% four times in five, though small ones can be far off."}, "notes": ["The gradients are for atoms at rest. Vzz is the tensor's principal value of largest size. A coupling is the size of eQVzz/h, for the isotope's tabulated quadrupole moment Q (Stone, IAEA, INDC(NDS)-0833, 2021). A site's number counts its element's sites in the structure's order."], "caution": "Some of these results are doubtful; see the notes after them.", "structure": {"cell": {"a": 12.657, "b": 4.435, "c": 7.746}, "sites": [["Na", "4c", 0.0047, 0.25, 0.173], ["Li", "4c", 0.0644, 0.25, 0.5741], ["Li", "4c", 0.252, 0.25, 0.2276], ["Li", "4c", 0.2813, 0.25, 0.5631], ["Ge", "4c", 0.1652, 0.25, 0.8823], ["Ge", "4c", 0.3529, 0.25, 0.904]], "relaxed_in": "r²SCAN", "starting_structure": "a calculated one from the Materials Cloud three-dimensional crystals database, as copied in the data set Massive Atomic Diversity"}, "values": {"sites": {"Na": {"Vzz_1e21_V_per_m2": -0.89, "asymmetry": 0.42, "Vzz_axis": "along a (towards a neighbouring Li)", "isotope": "23Na", "quadrupole_coupling_size_MHz": 2.24, "highest_NQR_line_MHz": 1.15}, "Li1": {"Vzz_1e21_V_per_m2": -0.05, "asymmetry": 0.09, "isotope": "7Li", "quadrupole_coupling_size_MHz": 0.05, "highest_NQR_line_MHz": 0.025}, "Li2": {"Vzz_1e21_V_per_m2": -0.01}, "Li3": {"Vzz_1e21_V_per_m2": -0.04}, "Ge1": {"Vzz_1e21_V_per_m2": -1.52, "asymmetry": 0.99, "isotope": "73Ge", "quadrupole_coupling_size_MHz": 7.19, "highest_NQR_line_MHz": 1.1}, "Ge2": {"Vzz_1e21_V_per_m2": -7.14, "asymmetry": 0.14, "isotope": "73Ge", "quadrupole_coupling_size_MHz": 33.8, "highest_NQR_line_MHz": 5.63}}}, "ground_state": {"method": "r²SCAN", "program": "dft", "energy_above_hull_meV_per_atom": 0, "magnetic_order": "none"}, "notes_on_the_results": {"notes": ["At Li1, Li2, Li3, Ge1 and Ge2, a coarser mesh of k-points may change the gradient by up to a quarter, or by 0.04 × 10²¹ V/m² where it is small.", "At Li2 the asymmetry comes out as 0.60, and 7Li's coupling and highest NQR line as 0.0091 and 0.0048 MHz. Only Vzz is given as a value, and it shows only that the gradient is near zero, since in a metal so small a one may be mostly the k-mesh's noise.", "At Li3 the asymmetry comes out as 0.78, and 7Li's coupling and highest NQR line as 0.035 and 0.019 MHz. Only Vzz is given as a value, and it shows only that the gradient is near zero, since in a metal so small a one may be mostly the k-mesh's noise.", "Where the asymmetry is near 1, Vzz's sign and axis say little."]}, "run_times": {"this_property": ["r²SCAN single point with electric field gradients, 2 runs (24 atoms): 16 s (210 k-points) and 28 s (440 k-points) on 16 vCPUs (AMD EPYC)."]}}